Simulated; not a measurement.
{"formula": "OsAl2", "space_group": "I4/mmm", "property": "electric field gradients and quadrupole couplings", "method": {"name": "r²SCAN", "program": "our DFT code", "known_error": "These runs use's own PAW data, which differ from the ground state's."}, "notes": ["The gradients are for atoms at rest. Vzz is the tensor's principal value of largest size. A coupling is the size of eQVzz/h, for the isotope's tabulated quadrupole moment Q (Stone, IAEA, INDC(NDS)-0833, 2021).", "Spin–orbit coupling is left out, which can move the gradients at and beside Os. In our tests it moved some heavy elements' by next to nothing, and Bi's in Bi₂Se₃ by over half.", "We haven't compared a gradient at Os with measurement, so the known error doesn't cover it.", "The remaining notes are on the crystal's structure and ground state.", "In an intermetallic compound, boride, carbide or silicide of a transition metal, the gap in r²SCAN can be too wide as well as too narrow."], "structure": {"cell": {"a": 3.157, "c": 8.31}, "sites": [["Os", "2a", 0, 0, 0], ["Al", "4e", 0, 0, 0.3387]], "relaxed_in": "r²SCAN", "starting_structure": "a calculated one from the Materials Project"}, "values": {"sites": {"Os": {"Vzz_1e21_V_per_m2": -32.4, "asymmetry": 0.0, "Vzz_axis": "along c (towards a neighbouring Al)", "isotope": "189Os", "quadrupole_coupling_size_MHz": 673, "highest_NQR_line_MHz": 337}, "Al": {"Vzz_1e21_V_per_m2": -1.44, "asymmetry": 0.0, "isotope": "27Al", "quadrupole_coupling_size_MHz": 5.11, "highest_NQR_line_MHz": 1.53}}}, "ground_state": {"method": "r²SCAN", "program": "our DFT code", "energy_above_hull_meV_per_atom": 0, "magnetic_order": "none"}, "notes_on_the_results": {"notes": ["By Löwdin's projections in our DFT code, Os's d orbitals hold 7.29 electrons, and dxy + dx²−y² − (dxz + dyz)/2 − dz² is −0.16, with z along the axis of Vzz. These counts move charge from anions to cations, so they compare only between sites with like neighbours, and to about 0.03 electron. A positive imbalance makes Vzz more positive, but uneven p orbitals, which aren't counted, often outweigh it.", "The remaining notes are on the crystal's structure and ground state.", "An estimate puts this formula's other structure higher. It rests on a stored DFT result in VASP's r²SCAN+rVV10, shifted by a fit to the scale of our DFT code's r²SCAN. Only the shift depends on a structure that a learned potential relaxed."]}, "run_times": {"this_property": ["Our DFT code, r²SCAN single point with electric field gradients (3 atoms, 864 k-points): 14 s on 4 vCPUs (Intel Xeon).", "Our DFT code, r²SCAN single point (3 atoms, 864 k-points): 5 s on 4 vCPUs (Intel Xeon).", "Together these used 76 vCPU-seconds."]}}